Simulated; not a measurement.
{"formula": "Rb2Co3Se4", "space_group": "Fmmm", "property": "relaxed structure and formation energy", "method": {"name": "r²SCAN+rVV10", "program": "dft"}, "notes": ["A learned potential took the relaxation's first steps, and DFT finished it. No distortion of lower symmetry was looked for, except any that an order of spins or orbitals brings, so the crystal may be unstable against one.", "The hull is built from a list of measured and predicted phases of these elements, in the same method. Most of those were relaxed by a learned potential and then loosely by DFT, which in a few left the potential's cell as it was.", "In our tests the cohesive energies of 22 transition metals missed by 0.4 eV per atom on average, and a compound carries its elements' errors in proportion.", "A label such as Co1 counts that element's sites, in the structure's order.", "Its gap is called direct or indirect in the zone of the magnetic cell, which is twice as large as the crystal's primitive cell and folds its bands.", "Without a U, the gap in r²SCAN+rVV10 of a compound with moments on an open d shell can be several times too narrow.", "r²SCAN+rVV10 can choose the wrong magnetic order, or give one to a crystal that really has none."], "caution": "Some of these results are doubtful; see the notes after them.", "values": {"formation_energy_eV_per_atom": -0.649, "energy_above_hull_meV_per_atom": 67, "cohesive_energy_eV_per_atom": 3.7, "band_gap_eV": 1.1, "gap_is_direct": false, "least_direct_gap_eV": 1.16, "density_g_per_cm3": 5.17, "volume_Å3_per_atom": 23.69, "magnetic_order": "antiferromagnetic", "kind_of_order_is_decided_in_this_method": false, "net_moment_μB_per_formula_unit": 0.0, "dimensions_of_bonding": 3, "is_polar": false, "nearest_neighbours_Å": {"Co–Se": 2.32, "Rb–Se": 3.46}, "neighbours": {"Rb": "8 Se (2 at 3.46, 4 at 3.49 and 2 at 3.66 Å)", "Co1": "4 Se at 2.32 Å and 4 Co at 2.96 Å [CoSe₄ square, angles 85 to 95°]", "Co2": "4 Se at 2.32 Å and 4 Co (2 at 2.96 and 2 at 2.98 Å) [CoSe₄ square, angles 85 to 95°]", "Se": "3 Co at 2.32 Å and 4 Rb (1 at 3.46, 2 at 3.49 and 1 at 3.66 Å)"}, "shortest_distances_of_other_pairs_Å": {"Rb–Co": 3.68, "Rb–Rb": 3.96}, "lowest_mixture_of_other_formulas": [{"formula": "Rb2CoSe2", "space_group": "Ibam", "share_of_atoms": 0.556, "formation_energy_eV_per_atom": -0.984, "structure_is_from": "the Materials Project"}, {"formula": "Co3Se4", "space_group": "Fd-3m", "share_of_atoms": 0.389, "formation_energy_eV_per_atom": -0.346, "structure_is_from": "the Materials Project"}, {"formula": "Co", "share_of_atoms": 0.056}], "energy_above_that_mixture_meV_per_atom": 32}, "structure": {"cell": {"a": 5.959, "b": 10.229, "c": 13.994}, "sites": [["Rb", "8i", 0, 0, 0.3432], ["Co", "4a", 0, 0, 0], ["Co", "8e", 0.25, 0.25, 0], ["Se", "16m", 0, 0.1669, 0.112]], "relaxed_in": "r²SCAN+rVV10", "before_relaxation": {"source": "a calculated one from the Alexandria database", "space_group": "Fmmm", "cell": {"a": 6.027, "b": 10.319, "c": 14.84}, "sites": [["Rb", "8i", 0, 0, 0.3482], ["Co", "4a", 0, 0, 0], ["Co", "8e", 0.25, 0.25, 0], ["Se", "16m", 0, 0.1669, 0.1063]]}}, "notes_on_the_results": {"notes": ["Through its 4 Se, each Co shares edges with 4 Co. That count leaves out Rb.", "The formation energy is relative to bcc Rb, ferromagnetic fcc Co (lower in r²SCAN+rVV10 than its usual form) and trigonal Se.", "The crystal lies 67 meV per atom above another structure of this formula, one built by analogy with a form of Rb₂Mn₃Se₄, in space group Ibam. That structure has a formation energy of −0.716 eV per atom and 25.1 Å³ per atom, and is listed with 18 atoms in its primitive cell. On its own mesh of k-points, that structure's gap is 0.9 eV in r²SCAN+rVV10 (a full calculation may find another magnetic order, and a gap that differs by about 1 eV).", "The magnetic order is undecided, since the lowest states are too close to rank with confidence.", "The gap depends on the order: in r²SCAN+rVV10 and on the same k-points, another state, with a net moment of 3.0 μB per formula unit, has a gap that is 0.15 eV narrower."], "on_the_method": {"known_error": "On compounds with a large volume per atom in our tests, it missed measured formation enthalpies by 0.06 eV per atom and volumes by 1.7% on average. Its competing phases and elements may have used any of our builds. Put on one zero, their energies agreed within 0.13 meV per atom in nine of ten, but about one magnetic run in fifty ended in another state."}}, "run_times": {"relaxation_and_ground_state": ["The learned potential PET-OMat, first guess at the structure, which DFT may not use (9 atoms): 11 s on 4 vCPUs (AMD EPYC).", "r²SCAN+rVV10 single point, 11 runs: from 8 s (9 atoms, 32 k-points, light settings) to 30 s (18 atoms, 16 k-points, spin-polarised, light settings) on 4 vCPUs, summing to 3.3 min.", "r²SCAN+rVV10 single point, 4 runs (spin-polarised): from 8 s (18 atoms, 16 k-points, light settings) to 16 s (18 atoms, 96 k-points) on 16 vCPUs, summing to 46 s.", "r²SCAN+rVV10 relaxation (9 atoms, 48 k-points, spin-polarised, 6 steps): 9 s on 16 vCPUs (AMD EPYC).", "r²SCAN+rVV10 single point with band energies, 3 runs (18 atoms, 96 k-points, spin-polarised): from 18 s (bands at 68 k-points) to 39 s (bands at 48 k-points) on 16 vCPUs, summing to 91 s.", "Together these used 53 vCPU-minutes."]}}